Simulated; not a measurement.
{"formula": "ZrFeSi", "space_group": "Pnma", "property": "surface energy and work function", "of": {"face": "(0 0 1)", "termination": "Zr, with Si at 0.40 Å beneath it as cut"}, "method": {"name": "r²SCAN on a slab", "program": "dft", "known_error": "In our r²SCAN tests on four faces of Fe and Ni, work functions were 0.25 to 1.0 eV too low, and Fe's mean surface energy matched measurement; other magnets' are untested."}, "notes": ["The slab was started in the crystal's magnetic order, and no other was tried at the face.", "The surface stress is rough: in our test on one face of a metal, it went from 0.8 to 1.9 N/m with the mesh and the thickness.", "The moments are sizes, for each element's outermost atoms, however deep those lie. Each is within a sphere whose radius is about 0.4 of its atom's shortest bond, so a change in that bond at the face changes the value by that alone.", "The cut breaks 24.9 Zr–Fe (2.93 to 3.00 Å), 16.6 Zr–Si (2.72 Å), 8.3 Fe–Si (2.58 Å) and 8.3 Zr–Zr (3.48 Å) bonds per nm², for the two new faces together.", "The slab is bare and stoichiometric. A learned potential (PET-OMat) chose its cut and starting positions, from which r²SCAN relaxed it. A reconstruction may have been missed, and no other thickness was tried.", "The remaining notes are on the crystal's structure and ground state.", "r²SCAN can give a metal moments that are too large, or that the real one lacks, and can choose the wrong order."], "structure": {"cell": {"a": 6.601, "b": 3.657, "c": 7.658}, "sites": [["Zr", "4c", -0.0326, 0.25, 0.1772], ["Fe", "4c", 0.3699, 0.25, 0.9405], ["Si", "4c", 0.2348, 0.25, 0.6248]], "relaxed_in": "r²SCAN", "starting_structure": "a calculated one from the Materials Project", "slab": {"atoms": 24, "thickness_A": 15.3, "surface_cell": {"a": 3.66, "b": 6.6, "gamma": 90.0}}}, "values": {"surface_energy_J_per_m2": 2.47, "work_function_eV": 3.77, "tensile_surface_stress_averaged_over_directions_N_per_m": 2.9, "outer_atoms_move_out_from_slab_middle_A": {"Zr": -0.06}, "moment_within_spheres_of_topmost_atoms_μB": {"Fe": 2.67}, "their_moment_within_spheres_in_the_crystal_μB": {"Fe": 2.35}}, "ground_state": {"method": "r²SCAN", "program": "dft", "energy_above_hull_meV_per_atom": 0, "magnetic_order": "ferromagnetic"}, "run_times": {"this_property": ["The learned potential PET-OMat, first guess at the structure, which DFT may not use (12 atoms): 9 s on 4 vCPUs (AMD EPYC).", "The learned potential PET-OMat, screening and relaxations of candidate slabs, 3 runs (at most 96 atoms): from 38 s (1 face) to 2.2 min (13 faces) on 16 vCPUs, summing to 4.7 min.", "r²SCAN relaxation in a fixed cell, 3 runs (spin-polarised, cell with vacuum): from 4.0 min (24 atoms, 50 k-points, 7 steps) to 7.3 min (36 atoms, 40 k-points, 6 steps) on 16 vCPUs (AMD EPYC), summing to 18 min.", "r²SCAN single point, 6 runs (spin-polarised): from 37 s (12 atoms, 1,215 k-points) to 8.4 min (36 atoms, 90 k-points, cell with vacuum) on 16 vCPUs (AMD EPYC), summing to 21 min.", "Together these used 12 vCPU-hours.", "These runs were for 3 cuts of its faces together."]}}